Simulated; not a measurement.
{"material": "HfO2, as a (111) film at 0% biaxial strain", "series": ["Fluorite oxides, in a cell of 32 formula units, as a (111) film at 0% strain: the host changes", "HfO2, in a cell of 32 formula units, as a film at 0% strain: the film's plane changes", "HfO2, in a cell of 32 formula units, as a (111) film: the strain changes"], "method": "Plane-wave PAW DFT in our DFT code, with static nuclei, in a neutral periodic cell of 32 formula units, Hf32O64. Structures were searched with the learned potential PET-MAD, which also proposed the steps, and relaxed on r²SCAN+rVV10's forces at the k-point (¼, ¼, ¼). Values in r²SCAN, PBEsol and LDA are each relaxed again in that functional, on its own lattice, and HSE06's are single points on the r²SCAN+rVV10 structures. Energies, gaps and charges are taken on four k-points that include Γ, after a search for lower electronic states, which also tries spin in the main method, and in the others if the gap is narrow. A gap is between the last filled and the first empty level there, a defect's included. The smooth cutoff is centred at 570 eV, or 510 eV in HSE06. The film is a bulk cell with no surfaces, whose plane is held at this strain from the same composition's stress-free polar phase (positive is tensile). It can stretch and shear out of that plane. The polar phase's long axis is a, its polar and spacer layers alternate along b, and its polar axis is c. Space groups are those of the pure oxides. The starting state was tested for a plateau by relaxing its atoms further, towards 0.001 eV/Å, and then its cell if they moved, and any fall of over 0.5 meV per formula unit was kept. The reversed states and any minimum on a route weren't tested so. Coordinations are Hoppe's effective ones, with their weighted bond lengths. Uniform reversal is a climbing elastic band on which the rows of anions along c are held in step, as is the ions' net shift along a and b. The atoms are otherwise free. A barrier is its top over the starting state. That top wasn't tested for a second unstable direction, so a lower way may lie beside it. The polarisation is half the charge that a reversal moves along c, by Berry phases. Those phases, and the images' and the reversed state's energies, are at (¼, ¼, ¼). The steepest slope is the field along c at which the band's own path would run downhill throughout. Nothing is relaxed in a field, so it only estimates the intrinsic coercive field. Real films switch by nuclei and moving walls, at lower fields. The free path holds no atoms, and its barrier depends on the cell's size. It was searched with PET-MAD, on which its way between the saddles rests. The other methods have only the saddle that is highest in the main one.", "known_errors": ["The checks against measurements give mean differences, for r²SCAN+rVV10 unless another method is named. Our marks were set beforehand. A value's is in brackets, and changes between compositions or stresses have to be within 50% of their size, with 80% going the right way.", "The polarisation by the tetragonal route, against spontaneous ones inferred from Y-doped HfO2 films: 12% off on 3 values (mark 20%). This met our marks.", "That polarisation, against √3 times the remanent one of (111) HfO2 films with Ce, Y or Zr: 2.1 times as large on 5 values (mark 20%); the changes are 46% off; 2 of 2 go the right way. This missed our marks. A remanent value counts only the part of a film that is polar and switches.", "The steepest slope of a uniform reversal's energy against its polarisation, on the route where it's least, against the coercive fields along c of (111) HfO2 films with Ce, Y or Zr: 7.7 times as large on 5 values (mark 50%). This missed our marks. Films switch by nuclei and moving walls.", "Barriers have no measured values. Other dopants weren't checked, nor the effects of vacancies or strain.", "VASP's r²SCAN+rVV10 differs by 4% on 22 barriers (of 74 meV per formula unit on average).", "In undoped crystals, on 24 barriers (of 106 meV per formula unit on average), the differences from the RPA are 5% for r²SCAN+rVV10, 7% for r²SCAN, 5% for PBEsol, 9% for LDA and 12% for HSE06.", "The free path is searched twice, the second time harder, and the lower sound one is kept. ", "Our DFT code warns that the Berry phases' mesh is coarse, but 2×2×4 k-points changed 15 polarisations by 0.3% at most.", "Another quasi-random arrangement of the dopants changed 48 uniform barriers by 11% on average, and 37 meV per formula unit at most."], "starting_state": {"r²SCAN+rVV10": {"a_b_c_A": [5.231, 5.018, 5.043], "volume_per_cation_site_A3": 33.1, "by_element": {"Hf": {"coordination": 6.8, "bond_A": 2.132, "bader_charge_e": 2.73}, "O": {"coordination": 3.4, "bond_A": 2.131, "bader_charge_e": -1.37}}, "mean_anion_shifts_from_fluorite_A": {"tetragonal_along_a": 0.351, "polar_along_c": 0.286, "antipolar_along_c": 0.286}, "mean_stress_in_the_plane_GPa": 0.0}, "gap_eV": {"r²SCAN+rVV10": 4.98, "HSE06": 6.14}}, "uniform_reversal": {"by the tetragonal structure": {"motion": "The threefold oxygens go back through their fluorite sites, and the same layers end polar.", "barrier_meV_per_formula_unit": {"r²SCAN+rVV10": 86.2, "r²SCAN": 85.0, "PBEsol": 80.4, "LDA": 79.7, "HSE06": 81.0}, "polarisation_uC_per_cm2": {"r²SCAN+rVV10": 53.9, "r²SCAN": 52.1, "PBEsol": 54.4, "LDA": 56.8}, "steepest_slope_as_a_field_there_and_back_MV_per_cm": {"r²SCAN+rVV10": [20.2, 20.1], "r²SCAN": [19.8, 19.7], "PBEsol": [18.8, 18.8], "LDA": [19.6, 19.7]}, "reversed_state's_energy_meV_per_formula_unit": {"r²SCAN+rVV10": 0.0, "r²SCAN": 0.0, "PBEsol": 0.0, "LDA": 0.0}, "r²SCAN+rVV10": {"tetragonal_minimum": "yes", "polarisation_normal_to_the_film_uC_per_cm2": 31.5, "anions'_mean_travel_against_the_cations_A": 0.572, "effective_charge_of_an_anion_over_that_travel_e": -1.95, "images": {"charge_switched_uC_per_cm2": [0.0, 6.9, 13.6, 20.5, 28.1, 35.5, 54.0, 72.5, 79.8, 87.3, 94.3, 100.9, 107.9], "energy_meV_per_formula_unit": [0.0, 10.5, 35.3, 63.1, 81.6, 86.2, 81.8, 86.2, 81.6, 63.2, 35.5, 10.7, 0.0], "largest_force_left_eV_per_A": 0.03}}, "top": {"r²SCAN+rVV10": {"a_b_c_A": [5.197, 5.046, 5.05], "angles_deg": [89.6, 90.3, 90.1], "volume_per_cation_site_A3": 33.11, "by_element": {"Hf": {"coordination": 6.4, "bond_A": 2.127, "bader_charge_e": 2.74}, "O": {"coordination": 3.2, "bond_A": 2.126, "bader_charge_e": -1.37}}, "mean_anion_shifts_from_fluorite_A": {"tetragonal_along_a": 0.287, "polar_along_c": -0.089, "antipolar_along_c": -0.053}, "mean_stress_in_the_plane_GPa": -0.5}, "gap_eV": {"r²SCAN+rVV10": 5.26, "HSE06": 6.43}}}, "with the layers changing roles": {"motion": "The spacer layers turn polar as the polar ones turn into spacers. Halfway is the Pbcn structure, or the tetragonal one where the antipolar shift vanishes.", "barrier_meV_per_formula_unit": {"r²SCAN+rVV10": 94.1, "r²SCAN": 68.4, "PBEsol": 87.2, "LDA": 116.8, "HSE06": 59.3}, "HSE06_along_the_band": {"about": "The r²SCAN+rVV10 top is image 6, where the start is 0. HSE06 was run on each inner image whose r²SCAN+rVV10 energy over the start is positive and exceeds 80% of HSE06's at that top, and its highest counts as its top. Its own path wasn't relaxed.", "energy_by_image_meV_per_formula_unit": {"2": 35.1, "3": 54.6, "4": 59.3, "5": 57.8, "6": 57.2, "7": 57.7, "8": 59.1, "9": 54.7, "10": 35.3}}, "another_way": "In r²SCAN+rVV10 this band keeps an antipolar shift halfway, as the Pbcn structure does. A second band to the same state, begun by the tetragonal structure, has a barrier of 86.2 meV per formula unit. So this route's other values aren't for the lowest way to that state.", "polarisation_uC_per_cm2": {"r²SCAN+rVV10": 53.9, "r²SCAN": 52.1, "PBEsol": 54.4, "LDA": 56.8}, "steepest_slope_as_a_field_there_and_back_MV_per_cm": {"r²SCAN+rVV10": [17.1, 17.0], "r²SCAN": [14.4, 14.5], "PBEsol": [16.7, 16.5], "LDA": [19.6, 19.6]}, "reversed_state's_energy_meV_per_formula_unit": {"r²SCAN+rVV10": 0.0, "r²SCAN": 0.0, "PBEsol": 0.0, "LDA": 0.0}, "antipolar_shift_near_halfway_A": {"r²SCAN+rVV10": 0.27, "r²SCAN": 0.3, "PBEsol": 0.27, "LDA": 0.23}, "r²SCAN+rVV10": {"polarisation_normal_to_the_film_uC_per_cm2": 31.5, "anions'_mean_travel_against_the_cations_A": 0.572, "effective_charge_of_an_anion_over_that_travel_e": -1.95, "images": {"charge_switched_uC_per_cm2": [0.0, 9.0, 19.3, 29.5, 39.1, 47.3, 54.4, 61.1, 69.1, 78.4, 88.6, 98.9, 107.9], "energy_meV_per_formula_unit": [0.0, 15.9, 51.3, 79.6, 91.6, 94.2, 94.6, 94.2, 91.5, 79.8, 51.6, 16.3, 0.0], "largest_force_left_eV_per_A": 0.03}}, "top": {"r²SCAN+rVV10": {"a_b_c_A": [5.453, 4.977, 5.143], "angles_deg": [89.3, 86.5, 87.9], "volume_per_cation_site_A3": 34.81, "by_element": {"Hf": {"coordination": 5.9, "bond_A": 2.089, "bader_charge_e": 2.73}, "O": {"coordination": 3.0, "bond_A": 2.092, "bader_charge_e": -1.37}}, "mean_anion_shifts_from_fluorite_A": {"tetragonal_along_a": 0.448, "polar_along_c": -0.002, "antipolar_along_c": 0.274}, "mean_stress_in_the_plane_GPa": -1.4}, "gap_eV": {"r²SCAN+rVV10": 5.39, "HSE06": 6.55}}}, "across the cation planes": {"motion": "The threefold oxygens go on through a plane of cations, by the Pbcm structure. That moves charge the opposite way to the other two routes.", "barrier_meV_per_formula_unit": {"r²SCAN+rVV10": 171.1, "r²SCAN": 184.4, "PBEsol": 173.4, "LDA": 171.7, "HSE06": 200.3}, "polarisation_uC_per_cm2": {"r²SCAN+rVV10": 68.1, "r²SCAN": 69.3, "PBEsol": 67.7, "LDA": 67.4}, "steepest_slope_as_a_field_there_and_back_MV_per_cm": {"r²SCAN+rVV10": [17.7, 17.7], "r²SCAN": [18.5, 18.5], "PBEsol": [18.1, 18.1], "LDA": [18.7, 18.7]}, "reversed_state's_energy_meV_per_formula_unit": {"r²SCAN+rVV10": 0.0, "r²SCAN": 0.0, "PBEsol": 0.0, "LDA": 0.0}, "r²SCAN+rVV10": {"polarisation_normal_to_the_film_uC_per_cm2": 39.7, "anions'_mean_travel_against_the_cations_A": 0.689, "effective_charge_of_an_anion_over_that_travel_e": -2.04, "images": {"charge_switched_uC_per_cm2": [0.0, 7.6, 18.6, 33.3, 50.2, 68.1, 86.1, 103.0, 117.7, 128.7, 136.3], "energy_meV_per_formula_unit": [0.0, 10.7, 45.3, 98.9, 149.8, 170.8, 149.6, 98.5, 44.9, 10.5, 0.0], "largest_force_left_eV_per_A": 0.03}}, "top": {"r²SCAN+rVV10": {"a_b_c_A": [5.269, 4.972, 4.961], "angles_deg": [91.5, 90.5, 90.1], "volume_per_cation_site_A3": 32.48, "by_element": {"Hf": {"coordination": 6.1, "bond_A": 2.113, "bader_charge_e": 2.72}, "O": {"coordination": 3.0, "bond_A": 2.099, "bader_charge_e": -1.36}}, "mean_anion_shifts_from_fluorite_A": {"tetragonal_along_a": 0.366, "polar_along_c": 0.62, "antipolar_along_c": 0.62}, "mean_stress_in_the_plane_GPa": 1.6}, "gap_eV": {"r²SCAN+rVV10": 4.88, "HSE06": 5.86}}}}, "easiest_uniform_route": {"r²SCAN+rVV10": "by the tetragonal structure or with the layers changing roles (within 2 meV)", "r²SCAN": "with the layers changing roles", "note": "r²SCAN+rVV10 counts the second band with the layers changing roles. The other methods have only the first bands."}, "lowest_free_path_found": {"search": "PET-MAD relaxed 14 paths, towards 3 reversed states. The one that was kept, by its r²SCAN+rVV10 top, began as the route across the cation planes, taken by single rows of oxygen. It has 6 high summits in PET-MAD, of which r²SCAN+rVV10 refined 2. No path began from the second, lower band with the layers changing roles, which might have led to a lower one.", "barrier_meV_per_formula_unit": {"r²SCAN+rVV10": 62.4, "r²SCAN": 66.7, "PBEsol": 61.2, "LDA": 61.1}, "PET-MAD": {"deepest_well_on_the_way_under_both_polar_states_meV_per_formula_unit": 14}, "r²SCAN+rVV10": {"barrier_eV_per_cell": 2.0, "barrier_over_the_lowest_uniform_one": 0.72, "rows_of_oxygen_at_the_top": {"under a fifth of the way": 0, "on their way": 3, "over four fifths of the way": 5}}, "top": {"r²SCAN+rVV10": {"a_b_c_A": [5.226, 5.013, 5.041], "angles_deg": [90.1, 90.1, 90.1], "volume_per_cation_site_A3": 33.01, "by_element": {"Hf": {"coordination": 6.7, "bond_A": 2.133, "bader_charge_e": 2.73}, "O": {"coordination": 3.4, "bond_A": 2.129, "bader_charge_e": -1.36}}, "mean_anion_shifts_from_fluorite_A": {"tetragonal_along_a": 0.317, "polar_along_c": 0.813, "antipolar_along_c": 0.811}, "mean_stress_in_the_plane_GPa": 1.8}, "gap_eV": {"r²SCAN+rVV10": 5.01, "HSE06": 6.16}}}, "changes": {"from": "HfO2, stress-free", "the barrier to uniform reversal by the tetragonal structure, in meV per formula unit": {"r²SCAN+rVV10": 0.6, "r²SCAN": 0.4, "PBEsol": 0.6, "LDA": 0.8, "HSE06": 0.8, "methods_agree_on_the_sign": "too close to tell"}, "the barrier to uniform reversal with the layers changing roles, in meV per formula unit": {"r²SCAN+rVV10": 1.3, "r²SCAN": 2.9, "PBEsol": -3.1, "HSE06": 7.3, "methods_agree_on_the_sign": "no among these, but there is no value in LDA"}, "the barrier to uniform reversal across the cation planes, in meV per formula unit": {"r²SCAN+rVV10": 3.4, "r²SCAN": 2.4, "PBEsol": 2.9, "LDA": 5.5, "HSE06": 0.2, "methods_agree_on_the_sign": "too close to tell"}, "the barrier on the lowest free path found, in meV per formula unit": {"r²SCAN+rVV10": 1.5, "r²SCAN": 1.3, "LDA": 1.4, "methods_agree_on_the_sign": "too close to tell"}, "the polarisation that reverses by the tetragonal structure, in μC/cm²": {"r²SCAN+rVV10": 0.0, "r²SCAN": -0.1, "PBEsol": 0.0, "LDA": -0.1, "methods_agree_on_the_sign": "too close to tell"}, "the polarisation that reverses across the cation planes, in μC/cm²": {"r²SCAN+rVV10": -0.1, "r²SCAN": 0.0, "PBEsol": 0.0, "LDA": 0.0, "methods_agree_on_the_sign": "too close to tell"}}, "r²SCAN+rVV10_structure_at_the_top_by_the_tetragonal_structure": {"cell_A": [[10.395, 0.054, 0.014], [-0.067, 10.091, 0.014], [-0.067, 0.054, 10.1]], "fractional_positions": {"Hf": "0.9956 0.0022 0.0251; 0.9956 0.0022 0.5251; 0.0038 0.2492 0.2749; 0.0038 0.2492 0.7749; 0.9956 0.5022 0.0251; 0.9956 0.5022 0.5251; 0.0038 0.7492 0.2749; 0.0038 0.7492 0.7749; 0.2543 0.0008 0.2745; 0.2543 0.0008 0.7745; 0.2463 0.2478 0.0247; 0.2463 0.2478 0.5247; 0.2542 0.5008 0.2745; 0.2542 0.5008 0.7745; 0.2463 0.7478 0.0247; 0.2463 0.7478 0.5247; 0.4956 0.0022 0.0252; 0.4956 0.0022 0.5252; 0.5038 0.2492 0.2749; 0.5038 0.2492 0.7749; 0.4956 0.5022 0.0252; 0.4956 0.5022 0.5252; 0.5038 0.7492 0.2749; 0.5038 0.7492 0.7749; 0.7542 0.0008 0.2745; 0.7542 0.0008 0.7745; 0.7463 0.2478 0.0247; 0.7463 0.2478 0.5247; 0.7542 0.5008 0.2745; 0.7542 0.5008 0.7745; 0.7463 0.7478 0.0247; 0.7463 0.7478 0.5247", "O": "0.1484 0.1191 0.1463; 0.1010 0.1188 0.3962; 0.1484 0.1191 0.6463; 0.1010 0.1188 0.8962; 0.0941 0.3662 0.1358; 0.1564 0.3656 0.3856; 0.0941 0.3662 0.6358; 0.1564 0.3656 0.8856; 0.1485 0.6191 0.1463; 0.1010 0.6188 0.3962; 0.1485 0.6191 0.6463; 0.1010 0.6188 0.8962; 0.0941 0.8662 0.1358; 0.1564 0.8656 0.3856; 0.0941 0.8662 0.6358; 0.1564 0.8656 0.8856; 0.3987 0.1310 0.1463; 0.3507 0.1311 0.3962; 0.3987 0.1310 0.6463; 0.3507 0.1311 0.8962; 0.3438 0.3839 0.1358; 0.4067 0.3843 0.3857; 0.3438 0.3839 0.6358; 0.4067 0.3843 0.8857; 0.3987 0.6310 0.1463; 0.3507 0.6311 0.3962; 0.3987 0.6310 0.6463; 0.3507 0.6311 0.8962; 0.3438 0.8839 0.1358; 0.4067 0.8843 0.3857; 0.3438 0.8839 0.6358; 0.4067 0.8843 0.8857; 0.6484 0.1192 0.1463; 0.6010 0.1188 0.3962; 0.6484 0.1192 0.6463; 0.6010 0.1188 0.8962; 0.5941 0.3662 0.1358; 0.6564 0.3656 0.3856; 0.5941 0.3662 0.6358; 0.6564 0.3656 0.8856; 0.6484 0.6192 0.1463; 0.6010 0.6188 0.3962; 0.6484 0.6192 0.6463; 0.6010 0.6188 0.8962; 0.5941 0.8663 0.1359; 0.6564 0.8657 0.3857; 0.5941 0.8663 0.6359; 0.6564 0.8657 0.8857; 0.8987 0.1310 0.1463; 0.8507 0.1311 0.3962; 0.8987 0.1310 0.6463; 0.8507 0.1311 0.8962; 0.8438 0.3840 0.1357; 0.9067 0.3843 0.3856; 0.8438 0.3840 0.6357; 0.9067 0.3843 0.8856; 0.8987 0.6310 0.1463; 0.8507 0.6311 0.3962; 0.8987 0.6310 0.6463; 0.8507 0.6311 0.8962; 0.8438 0.8840 0.1357; 0.9067 0.8843 0.3856; 0.8438 0.8840 0.6357; 0.9067 0.8843 0.8856"}}, "run_times": ["tighter r²SCAN+rVV10 relaxations of the phases in our DFT code, 6 runs (96 atoms): 50 to 203 s each on 8 vCPUs (AMD EPYC, Intel Xeon).", "one route's r²SCAN+rVV10 relaxations and elastic bands in our DFT code, with starts and steps from PET-MAD, 3 runs (96 atoms): 910 to 1,223 s each on 4 vCPUs (AMD EPYC).", "a search for paths with PET-MAD, and its r²SCAN+rVV10 saddles in our DFT code (96 atoms): 916 s on 8 vCPUs (AMD EPYC).", "a search for paths with PET-MAD, and its r²SCAN+rVV10 saddles in our DFT code (96 atoms): 1,145 s on 16 vCPUs (Intel Xeon).", "r²SCAN+rVV10 single points in our DFT code, with a search for lower electronic states and Bader charges (96 atoms): 1,601 s on 8 vCPUs (AMD EPYC).", "the phases, bands and saddle relaxed again in r²SCAN, in our DFT code, with steps from PET-MAD (96 atoms): 2,356 s on 4 vCPUs (AMD EPYC).", "tighter r²SCAN relaxations of the phases in our DFT code (96 atoms): 627 s on 8 vCPUs (Intel Xeon).", "r²SCAN single points in our DFT code, with a search for lower electronic states (96 atoms): 677 s on 8 vCPUs (AMD EPYC).", "the phases, bands and saddle relaxed again in PBEsol, in our DFT code, with steps from PET-MAD (96 atoms): 1,426 s on 4 vCPUs (AMD EPYC).", "tighter PBEsol relaxations of the phases in our DFT code (96 atoms): 469 s on 8 vCPUs (Intel Xeon).", "PBEsol single points in our DFT code, with a search for lower electronic states (96 atoms): 154 s on 8 vCPUs (AMD EPYC).", "the phases, bands and saddle relaxed again in LDA, in our DFT code, with steps from PET-MAD (96 atoms): 1,957 s on 4 vCPUs (AMD EPYC).", "tighter LDA relaxations of the phases in our DFT code (96 atoms): 457 s on 8 vCPUs (Intel Xeon).", "LDA single points in our DFT code, with a search for lower electronic states (96 atoms): 141 s on 8 vCPUs (AMD EPYC).", "HSE06 single points in our DFT code, with a search for lower electronic states, 2 runs (96 atoms): 79 to 80 s each on one H100.", "r²SCAN+rVV10 single points in our DFT code, with a search for lower electronic states and Berry phases (96 atoms): 2,021 s on 8 vCPUs (AMD EPYC).", "r²SCAN single points in our DFT code, with a search for lower electronic states and Berry phases (96 atoms): 1,513 s on 8 vCPUs (AMD EPYC).", "PBEsol single points in our DFT code, with a search for lower electronic states and Berry phases (96 atoms): 560 s on 8 vCPUs (AMD EPYC).", "LDA single points in our DFT code, with a search for lower electronic states and Berry phases (96 atoms): 385 s on 8 vCPUs (AMD EPYC).", "one route's r²SCAN+rVV10 relaxations and elastic bands in our DFT code, with starts and steps from PET-MAD (96 atoms): 1,537 s on 8 vCPUs (Intel Xeon).", "r²SCAN+rVV10 single points in our DFT code, with a search for lower electronic states (96 atoms): 113 s on 16 vCPUs (AMD EPYC)."]}